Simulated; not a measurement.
{"formula": "Ni(SCN)2", "space_group": "C2/m", "property": "lattice thermal conductivity", "of": {"temperature_K": 600}, "method": {"name": "the phonons' Boltzmann equation with three-phonon, four-phonon and isotope scattering but none by spins, and wave-like tunnelling between branches, on forces from r²SCAN+rVV10", "program": "The DFT code, phono3py 4.13 and FourPhonon 1.3, with our own scripts for the force constants", "known_error": "In our tests near 300 K, some in PBEsol, crystals that were too anharmonic for this method or had imaginary modes came out at 0.3 to 4 times the measured value."}, "notes": ["The forces are those of the antiferromagnetic state that was calculated, at 0 K. Heat that the spins carry is left out, and so is their scattering of phonons. That scattering would lower the lattice's part, above all where the spins are disordered. In our test at 300 K, MnF₂, MnO and MnTe, and NiO and Fe₂O₃ with a U, came out at 0.7 to 1.4 times their measured conductivities, but Cr₂O₃ at 3.4 times.", "Wavevectors q are in the reciprocal axes of the conventional cell.", "The remaining notes are on the crystal's structure and ground state.", "Without a U, the gap in r²SCAN+rVV10 of a compound with moments on an open d shell can be several times too narrow.", "r²SCAN+rVV10 can choose the wrong magnetic order, or give one to a crystal that really has none."], "caution": "Some of these results are doubtful; see the notes after them.", "values": {"conductivity_W_per_m_K": null}, "structure": {"cell": {"a": 10.399, "b": 3.607, "c": 6.087, "beta": 106.73}, "sites": [["Ni", "2a", 0, 0, 0], ["C", "4i", 0.2347, 0, 0.7869], ["N", "4i", 0.1327, 0, 0.8304], ["S", "4i", 0.3812, 0, 0.7349]], "relaxed_in": "r²SCAN+rVV10", "starting_structure": "a measured one from the Crystallography Open Database"}, "ground_state": {"method": "r²SCAN+rVV10", "program": "dft", "energy_above_hull_meV_per_atom": 313, "magnetic_order": "antiferromagnetic"}, "notes_on_the_results": {"notes": ["The conductivity isn't settled, since the calculation gives its phonons a mean width of 10.9% of their frequencies, which is too wide for the method, whose limit is 8%. That width may be the method's error, since the crystal has stiff bonds, with phonons up to 2211 cm⁻¹, and where such bonds swing, as in a molecular ion, this method can overstate four-phonon scattering. Without four-phonon scattering, whose calculated rates are unsure once they are so high, the mean width would be 1.3%. The fitted force constants give no imaginary phonon.", "The solution itself came to 3.06 W/(m K), as a mean over directions. That and the figures below may be far off, and count as no values. In our tests, crystals that were too anharmonic mostly came out at 0.4 to 0.9 times their measured conductivities, but CuI at 4 times. The force constants were fitted to the forces in 100 randomly displaced supercells, with Born charges found by perturbation theory with PBEsol+U, on the crystal as relaxed in that, with a U of 6.2 eV on Ni.", "By direction, the solution came to 5.78 W/(m K) along a, 2.78 along b and 1.09 along c, and its principal values are 0.61, 2.78 and 5.79. The lowest lies 1° from the normal to a and b. Across weak bonds the value is the least sure: in three layered crystals, other random supercells moved it by 11 to 24%, and the ratio of the best direction to the worst by up to 37%.", "The heat capacity is 2.29 MJ/(m³ K). In displacements as large as classical thermal motion's, the cubic forces are 23% of the harmonic ones. The strongest bonds set that figure, which says little of a loosely held atom. Over all the modes, most of which carry little heat, the phonons' widths are on average 10.9% of their frequencies, and would be 1.3% without four-phonon scattering. Four-phonon collisions make 31% of the scattering of those that carry the heat.", "Half of the heat is carried by phonons below 64 cm⁻¹, and nine tenths below 138, in a spectrum that reaches 2211 and whose widest gap runs from 812 to 2174. Half is carried by free paths of over 14 nm, in modes that hold 1.3% of the heat capacity. Half is carried by phonons that are faster than 3.4 km/s, and half by those that live longer than 3.5 ps. These medians follow whichever modes still carry the heat, so more scattering can raise them. Those figures are of the mean over directions. In the worst one, half of the heat is carried by modes that hold 0.17% of the heat capacity, and the carriers' velocities have a median component that way of 1.6 km/s, and their lifetimes a median of 8.4 ps. In the best, those are 0.55%, 5.1 km/s and 3.3 ps.", "By frequency, 16% of the heat is carried below 40 cm⁻¹, and from there, in steps of 20 cm⁻¹, the shares are 31, 14, 9, 17, 5 and 3%, with 5% above 160. By branch, counted from the lowest at each wavevector, the first 6 carry 19, 25, 50, 1, 1 and 0%, and the other 15 together 3%.", "These are the 8 modes with the largest shares of the heat on this mesh of 1,530 wavevectors, each with its number of equivalent wavevectors, its frequency, speed and lifetime, and their joint share: branch 3 at q = (1/5, 0, 0), ×2, 52 cm⁻¹, 7.9 km/s, 11 ps, 2.6%; branch 3 at q = (1/5, 1/17, −1/9), ×4, 55 cm⁻¹, 7.4 km/s, 6.6 ps, 2.1%; branch 3 at q = (1/5, 1/17, 0), ×4, 55 cm⁻¹, 7.3 km/s, 6.6 ps, 2.1%; branch 3 at q = (1/5, 0, −1/9), ×2, 52 cm⁻¹, 7.8 km/s, 7.9 ps, 1.7%; branch 3 at q = (1/5, 1/17, −2/9), ×4, 56 cm⁻¹, 7.1 km/s, 7.1 ps, 1.7%; branch 3 at q = (1/5, 1/17, 1/9), ×4, 56 cm⁻¹, 7.0 km/s, 6.9 ps, 1.6%; branch 3 at q = (1/5, 0, 1/9), ×2, 53 cm⁻¹, 7.7 km/s, 9.5 ps, 1.5%; branch 3 at q = (0, 1/17, 0), ×2, 25 cm⁻¹, 4.5 km/s, 26 ps, 1.5%. The modes nearest Γ also stand for the longer waves that the mesh misses, so their shares, and those of the lowest frequencies, depend on the mesh. The four-phonon rates are sampled at random, so the lifetime and share of a mode that is scattered mostly that way can be far off.", "It would be 61% higher without four-phonon scattering, the same with one isotope of each element, and 3% lower by relaxation times, which treat every collision as resisting the flow. Tunnelling between modes gives 10% of it, or 0.32 W/(m K), which is left out of the shares of the heat above. Our own correction for the longest sound waves, which phono3py's mesh samples poorly, gives 8% of the conductivity. In grains of 100 nm, whose walls scatter every phonon, it is 2.55 W/(m K), or 83% as much. That includes 0.32 W/(m K) of tunnelling, which was calculated again with the walls' scattering added to the modes' widths. Of the heat in those grains, tunnelling aside, half is carried below 69 cm⁻¹ and nine tenths below 140, and the lowest three branches carry 93%. With tunnelling, the conductivity within such a grain is 4.79 W/(m K) along a, 2.37 along b and 0.90 along c. Tunnelling isn't calculated again for the mean values without four-phonon scattering and with one isotope of each element, but is held at 0.32 W/(m K).", "By the fitted force constants, the lowest optical mode at Γ is 154 cm⁻¹, moving the atoms mostly along b, with 89% of its kinetic energy on S and 10% on C; and the lowest mode of the waves that double the cell, at q = (0, 0, 1/2), is 25 cm⁻¹, moving the atoms mostly along a, with 36% of its kinetic energy on S, 34% on Ni, 16% on N and 14% on C. Under 40 cm⁻¹ the fit can be off by tens of cm⁻¹, and can hide a weak instability. A mode can be low because its atoms are heavy, so these shares needn't show which atom is held most loosely.", "At 600 K its phonons are strongly damped. Heat then also shifts their frequencies, which is left out, and can change the value by a third or more. The widths and the four-phonon share may be too high, and the conductivity too low, since the crystal has stiff bonds, with phonons up to 2211 cm⁻¹, and where such bonds swing, as in a molecular ion, this method can overstate four-phonon scattering.", "A separate calculation of its harmonic spectrum, by frozen waves, found no imaginary mode at its own wavevectors."]}, "run_times": {"this_property": ["Drawing of randomly displaced supercells: 1 s on 4 vCPUs (AMD EPYC).", "r²SCAN+rVV10 single point, 104 runs (spin-polarised): from 8 s (42 atoms, 10 k-points) to 53 s (70 atoms, 18 k-points) on 16 vCPUs, summing to 40 min.", "PBEsol+U single point (14 atoms, 54 k-points, spin-polarised): 12 s on 4 vCPUs (AMD EPYC).", "PBEsol+U relaxation, 3 runs (14 atoms, spin-polarised): from 9 s (54 k-points, 2 steps) to 14 s (54 k-points, 10 steps) on 16 vCPUs (AMD EPYC), summing to 35 s.", "PBEsol+U single point with band energies, 3 runs (14 atoms, 180 k-points, spin-polarised): from 11 s (bands at 42 k-points) to 16 s (bands at 104 k-points) on 16 vCPUs (AMD EPYC), summing to 40 s.", "PBEsol+U DFPT permittivity and Born charges with their ground state (14 atoms, 80 k-points, further k-points of its own for the field's response, spin-polarised): 25 s on 16 vCPUs (AMD EPYC).", "phono3py and FourPhonon, phonon Boltzmann transport with three-phonon scattering and randomly sampled four-phonon processes, after a fit of force constants to given forces (7 atoms, 1,530 three-phonon q-points): 5.3 min on 16 vCPUs (AMD EPYC).", "Together these used 13 vCPU-hours."]}}